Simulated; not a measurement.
{"formula": "La4GeBiS2", "space_group": "P2/m", "property": "Bader charges", "method": {"name": "r²SCAN+rVV10, with Bader's analysis of the density", "program": "our DFT code", "known_error": "In our tests on over 100 crystals, our DFT code's and VASP's mean charges of an element differed by 0.01 e in the median, and by about 0.3 e at most, in perchlorates, where our DFT code's match a calculation with all the electrons."}, "notes": ["A Bader charge is not an oxidation state: in a salt it's usually smaller, and in an alloy it also counts how the atoms share the space.", "Our own script averages the atoms' charges, and gives any maximum of the density on a bond between two like atoms of a non-metal or metalloid to those atoms.", "Electrons between the atoms, as in an electride, count as an atom's unless the density has a maximum there.", "The values leave out spin–orbit coupling."], "values": {"mean_charges_e": {"La": 1.59, "Ge": -1.86, "Bi": -1.54, "S": -1.48}, "mean_basin_volumes_Å3": {"La": 23.8, "Ge": 36.9, "Bi": 42.1, "S": 30.7}}, "structure": {"cell": {"a": 7.466, "b": 4.384, "c": 7.646, "beta": 109.76}, "sites": [["La", "2m", 0.2633, 0, 0.7668], ["La", "2n", 0.256, 0.5, 0.2415], ["Ge", "1a", 0, 0, 0], ["Bi", "1f", 0, 0.5, 0.5], ["S", "1e", 0.5, 0.5, 0], ["S", "1g", 0.5, 0, 0.5]], "relaxed_in": "r²SCAN+rVV10", "starting_structure": "a calculated one from the Alexandria database"}, "ground_state": {"method": "r²SCAN+rVV10", "program": "our DFT code", "energy_above_hull_meV_per_atom": 72, "magnetic_order": "none"}, "run_times": {"this_property": ["Our DFT code, r²SCAN+rVV10 single point with Bader charges (8 atoms, 384 k-points): 13 s on 16 vCPUs (AMD EPYC)."]}}